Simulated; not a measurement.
{"formula": "TlICl4", "space_group": "Fddd", "property": "band gap", "method": {"name": "HSE06, without phonons or spin–orbit coupling, but for the values that name the coupling", "program": "dft", "known_error": "In our tests on 150 semiconductors to which it gave 1 to 4 eV, HSE06 missed the measured gap by 0.3 eV on average, and was up to about 1 eV too narrow in ionic ones."}, "notes": ["HSE06's band edges were sought on its k-mesh, at points where the ground state's bands lie at or near their edges, and where its own levels pointed to a narrower gap. So a place that symmetry doesn't fix is usually taken from those bands, and is only rough.", "The change that spin–orbit coupling makes to the gap is from HSE06 made self-consistent with it.", "In our tests on 16 gaps under 4 eV, HSE06 with the coupling was 0.2 eV narrower than measured on average, and it can be 1 eV narrower in an ionic crystal.", "Coordinates of k are in the reciprocal axes of the conventional cell."], "structure": {"origin_choice": 2, "cell": {"a": 8.964, "b": 12.413, "c": 13.624}, "sites": [["Tl", "8a", 0.125, 0.125, 0.125], ["I", "8b", 0.125, 0.125, 0.625], ["Cl", "32h", 0.0723, 0.3612, 0.0068]], "relaxed_in": "r²SCAN+rVV10", "starting_structure": "a calculated one from the Alexandria database"}, "values": {"band_gap_eV": 2.7, "gap_type": "indirect", "valence_top_at": "near k = (0, 0.48, 0)", "conduction_bottom_at": "zone-boundary point k = (0, 0, 1)", "least_direct_gap_eV": 3.07, "least_direct_gap_at": "zone-boundary point k = (0.5, 0.5, 0.5)", "band_gap_with_spin_orbit_eV": 2.58, "least_direct_gap_with_spin_orbit_eV": 3.05}, "ground_state": {"method": "r²SCAN+rVV10", "program": "dft", "energy_above_hull_meV_per_atom": 60, "band_gap_eV": 1.93, "band_gap_with_spin_orbit_eV": 1.82, "magnetic_order": "none"}, "run_times": {"this_property": ["HSE06 single point with band energies, 2 runs (12 atoms): 15 s (3×3×3 k-mesh, bands at 5 k-points) and 23 s (16 k-points, bands at 3 k-points) on 16 vCPUs.", "HSE06+SOC single point with band energies (12 atoms, 16 k-points, bands at 3 k-points): 3.3 min on 16 vCPUs (Intel Xeon).", "Together these used 63 vCPU-minutes."]}}